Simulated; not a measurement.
{"formula": "Rb3NaSe2", "space_group": "Ibam", "property": "band gap", "method": {"name": "HSE06, without phonons or spin–orbit coupling, but for the values that name the coupling", "program": "dft", "known_error": "In our tests on 150 semiconductors to which it gave 1 to 4 eV, HSE06 missed the measured gap by 0.3 eV on average, and was up to about 1 eV too narrow in ionic ones."}, "notes": ["In our tests on 16 gaps under 4 eV, HSE06 with the coupling was 0.2 eV narrower than measured on average, and it can be 1 eV narrower in an ionic crystal.", "Coordinates of k are in the reciprocal axes of the conventional cell."], "structure": {"cell": {"a": 7.769, "b": 15.789, "c": 6.977}, "sites": [["Rb", "4a", 0, 0, 0.25], ["Rb", "8j", 0.2069, 0.3206, 0], ["Na", "4b", 0.5, 0, 0.25], ["Se", "8j", 0.2118, 0.6105, 0]], "relaxed_in": "r²SCAN+rVV10", "starting_structure": "a calculated one from the Alexandria database"}, "values": {"band_gap_eV": 2.74, "gap_type": "direct", "valence_top_at": "Γ", "conduction_bottom_at": "Γ", "least_direct_gap_eV": 2.74, "band_gap_with_spin_orbit_eV": 2.69}, "ground_state": {"method": "r²SCAN+rVV10", "program": "dft", "energy_above_hull_meV_per_atom": 41, "band_gap_eV": 2.27, "magnetic_order": "none"}, "notes_on_the_results": {"notes": ["The valence bands are as high at the zone-boundary point k = (0.5, 0.5, 0), to within 0.01 eV.", "The gap with spin–orbit coupling is HSE06's, less the 0.05 eV that the coupling takes from the gap in r²SCAN on this structure."]}, "run_times": {"this_property": ["HSE06 single point with band energies (12 atoms, 32 k-points, bands at 4 k-points): 41 s on 16 vCPUs (Intel Xeon).", "r²SCAN single point, 2 runs (12 atoms): 11 s (24 k-points) and 23 s (96 k-points) on 4 vCPUs (Intel Xeon).", "r²SCAN single point with band energies, 2 runs (12 atoms, 24 k-points): 12 s (bands at 11 k-points) and 22 s (bands at 30 k-points) on 4 vCPUs (Intel Xeon).", "r²SCAN+SOC single point with band energies (12 atoms, 24 k-points, with a search for the band edges over many further k-points): 20 s on 16 vCPUs (Intel Xeon).", "Together these used 21 vCPU-minutes.", "Of these, the runs added for a study of the band edges with spin–orbit coupling (methods run: r²SCAN, r²SCAN+SOC) used 9.9 vCPU-minutes.", "A calculation may also rest on runs that weren't added for it."]}}